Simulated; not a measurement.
{"step": "CHCHCCHCHC* → CCHCHCCHC* + H*", "face": "C49-TiSi₂(021)", "about": "Part of a network of reactions for the thermal atomic layer deposition of TiSi2 on itself. The slab was cut from the crystal at rev-vdW-DF2's lattice (a = 3.537, b = 13.585, c = 3.572 Å), and is 8.6 Å thick, with its lowest 56% of atoms held and Si outermost. In rev-vdW-DF2 it had the lowest surface energy, by only 0.1%, of 34 endings of 9 low-index faces that aren't polar, each in its smallest cell, at chemical potentials midway between those of the film's equilibria with its two neighbouring solids. In rev-vdW-DF2's tests of this slab with Cl, CO and an adatom, a finer k-mesh than the energies' moved an energy of adsorption by up to 0.010 eV (0.7%), a wider cell (where the site was the same) by 0.01 eV (0.8%), and more held layers by 0.04 eV (3.3%), where the percentages are of those energies' mean size. By rev-vdW-DF2's static energies this ending would take up more Si even at the film's Si-poor limit, so a lone fragment here binds to a face that would probably be partly covered. The solid TiSi2 of a cycle's reactions is the usual form, against which this one's static energy is -0.015 eV an atom in rev-vdW-DF2. The film is taken to be this form of the crystal, though it may grow in another, or be amorphous.", "method": "Plane-wave PAW DFT in our DFT code. rev-vdW-DF2 made the structures and vibrations, from starts that learned potentials proposed, and r²SCAN+rVV10, optB88-vdW and RPBE are single points on those structures. optB88-vdW is close kin to rev-vdW-DF2, so their agreement shows little, and RPBE has no dispersion, so it binds large fragments too weakly. A star marks what is adsorbed. Each fragment is alone in its cell on a clean face, where a film that grows is crowded and rough. Energies are electronic, with no zero-point energy unless they say so. The slab is Ti30Si60, with its lowest 50 atoms held, in a cell of 1.36 nm² by 25 Å, with a dipole correction. Its k-mesh is 2×2 shifted for structures and 3×3 for energies, which are extrapolated from a Gaussian smearing of 0.2 eV. Each energy had a search for lower electronic states. rev-vdW-DF2's also tested for a magnet, and the other methods have spin only where it found one. Wavenumbers are with the slab held still, so by the reduced mass the stretch of a bond to one of its atoms is too low, by up to about half where that atom is much the lighter. Reactants and products are each at their lowest found, and apart, from runs that aren't among those timed here. Atoms count as bonded within 1.22 times the sum of their covalent radii plus 0.1 Å, and hollows of different stacking aren't told apart.", "search": "The learned potential PET-MAD began 18 scans and 40 guesses with the bonds half made, and refined the lowest, which it also tried at 24 other places. Another learned potential climbed from 32 copies of the lowest tops. DFT tried 1 of the lowest paths, and a lower one may exist. Moves between sites and conformers are taken to be faster than the step. One calculator jumped between all these structures, which is the likely cause of any warning on its trajectory's energy.", "known_errors": ["Against 15 barriers of small molecules on Ru, Rh, Ir and NiAl, derived from measurements (three are those of functionals that match molecular beams, one of them RPBE), the mean absolute error was 0.41 eV (46% of the mean size) in rev-vdW-DF2, 0.50 (55%) in r²SCAN+rVV10, 0.35 (39%) in optB88-vdW and 0.16 (18%) in RPBE. On average rev-vdW-DF2 put the 7 from the gas 0.56 eV (77%) too low, the 5 splittings on the surface 0.29 eV (31%) too low and the 3 recombinations 0.28 eV (22%) too high. In rev-vdW-DF2, 29 differences between them of over 0.2 eV (0.87 on average) were 58% off, and 86% had the right sign. So rev-vdW-DF2 missed our pass mark (0.2 eV and 25%, with differences under 50% off and 85% right in sign). RPBE met it. Trends between faces are barely tested. No measured case had a halogen, a precursor or a large ligand, or was on Mo or a silicide.", "A random 162 steps were searched again on PET-MAD alone, about three times as hard and from another seed. In rev-vdW-DF2 its top was over 0.1 eV lower (about 14% of a typical barrier) in 24, and that much higher in 11. Only 10 of the lower ones were converged saddles that lead to the products, and those were at most 0.5 eV lower.", "As a test of the program alone, VASP made r²SCAN+rVV10 single points on the same structures for 1099 steps of smaller fragments without spin. Its barriers differed from our DFT code's by a mean 0.004 eV (0.6% of their mean size), and by at most 0.03."], "outcome": "The top is a saddle that was converged on DFT's forces, with a negative curvature along its mode. DFT relaxations from its two sides gave the structures before and after it. Those could stop at 0.05 eV/Å, so either may be a shelf and no true minimum.", "top_above_the_reactants_eV": {"rev-vdW-DF2": 0.89, "r²SCAN+rVV10": 0.9, "optB88-vdW": 0.9, "RPBE": 0.75, "range": "0.15 eV, 17% of their mean size (0.01 eV without RPBE)"}, "reaction_energy_eV": {"rev-vdW-DF2": 0.5, "r²SCAN+rVV10": 0.45, "optB88-vdW": 0.47, "RPBE": 0.35, "range": "0.15 eV, 34% of their mean size (0.05 eV without RPBE)", "signs": "agree"}, "rates": {"about": "By transition-state theory, at kT/h over the highest in free energy of the top and the two sides, with no tunnelling, diffusion or count of equivalent paths. Where two fragments meet, a constant is per site, and is to be multiplied by both coverages. The adsorbate's atoms vibrate harmonically on a rigid slab, with imaginary modes and those under 50 cm⁻¹ raised to that, which understates the entropy of what is loosely bound.", "°C": [200, 300, 400], "forward": {"rev-vdW-DF2_zero_point_change_to_the_top_eV": -0.18, "rev-vdW-DF2_prefactor_over_the_top_at_300_°C_per_s": "2.6e+13", "log10_rate_constant_per_s": {"rev-vdW-DF2": [5.7, 7.1, 8.2], "r²SCAN+rVV10": [5.6, 7.1, 8.1], "optB88-vdW": [5.6, 7.0, 8.1], "RPBE": [7.2, 8.4, 9.2], "range": [1.6, 1.4, 1.1], "range_without_RPBE": [0.1, 0.1, 0.1]}}, "backward": {"rev-vdW-DF2_zero_point_change_to_the_top_eV": -0.03, "rev-vdW-DF2_prefactor_over_the_top_at_300_°C_per_s": "5.9e+12", "log10_rate_constant_per_s": {"rev-vdW-DF2": [9.0, 9.7, 10.1], "r²SCAN+rVV10": [8.3, 9.1, 9.7], "optB88-vdW": [8.4, 9.2, 9.8], "RPBE": [8.8, 9.5, 10.0], "range": [0.7, 0.6, 0.4], "range_without_RPBE": [0.7, 0.6, 0.4]}}}, "in_rev-vdW-DF2": {"apart": {"CHCHCCHCHC*": "C to 2 Si and 2 Ti; C to 1 Ti (×3); C to 1 Si and 2 Ti; C to 1 Si and 1 Ti", "CCHCHCCHC*": "C to 1 Si and 2 Ti; C to 1 Ti; C to 1 Si and 1 Ti; C to 2 Si and 1 Ti", "H*": "H to 1 Si"}, "along_the_path": {"before": {"eV_against_the_top_on_the_structures_mesh": -0.41, "parting_C9–H10_Å": 1.14, "bonded": "C to 2 Si and 1 Ti; C to 1 Si and 1 Ti; C to 1 Ti; C to 1 Si and 2 Ti; H to 1 Ti"}, "top": {"eV_against_the_top_on_the_structures_mesh": 0.0, "parting_C9–H10_Å": 1.59, "bonded": "C to 2 Si and 1 Ti; C to 1 Si and 1 Ti; C to 1 Ti; C to 1 Si and 2 Ti; H to 1 Si and 1 Ti"}, "after": {"eV_against_the_top_on_the_structures_mesh": -0.35, "parting_C9–H10_Å": 2.59, "bonded": "C to 2 Si and 1 Ti; C to 1 Si; C to 1 Ti; C to 1 Si and 2 Ti; H to 1 Si"}}, "at_the_top": {"bonds_to_the_slab_Å": {"C1–Si(s)": [1.86, 1.9], "C1–Ti(s)": [2.3], "C6–Si(s)": [1.88], "C6–Ti(s)": [2.66], "C7–Ti(s)": [2.42], "C9–Si(s)": [1.85], "C9–Ti(s)": [2.23, 2.27], "H10–Si(s)": [1.86], "H10–Ti(s)": [1.87]}, "own_bonds_Å": {"C1–C2": 1.45, "C2–C4": 1.38, "C4–C6": 1.43, "C6–C7": 1.4, "C7–C9": 1.42}, "bader_charge_e": -3.81, "bader_charges_e": {"C1": -1.66, "C2": -0.02, "C4": -0.02, "C6": -0.75, "C7": -0.08, "C9": -1.2}, "work_function_eV": {"clean": 4.95, "with_it": 4.54}, "d_band_centre_of_the_bonded_atoms_when_clean_eV": 1.01, "largest_move_of_a_slab_atom_Å": 0.36, "wavenumbers_cm-1": "1026i 100 210 243 264 325 357 391 431 479 533 623 699 742 772 805 843 891 1036 1119 1136 1205 1253 1342 1401 1418 1435 2966 3037 3062", "structure_Å": "C1 0.00 0.00 0.45; C2 0.59 0.15 1.77; H3 0.44 -0.63 2.52; C4 1.30 1.29 2.08; H5 1.74 1.44 3.07; C6 1.30 2.34 1.11; C7 1.71 3.66 1.32; H8 2.35 3.87 2.19; C9 1.29 4.74 0.49; H10 -0.28 4.50 0.43; Ti(s) 1.01 -1.12 -1.28; Si(s) 0.66 1.53 -0.46; Si(s) -1.37 -1.21 0.08; Ti(s) 2.50 3.49 -0.97; Ti(s) -0.06 5.64 -1.04; Si(s) 2.38 6.18 0.11; Si(s) -1.80 3.75 -0.35"}}, "notes_on_the_results": {"doubts": ["CHCHCCHCHC* moves an atom of the slab by 1.24 Å, so it doesn't simply lie on the face as that was cut."]}, "run_times": ["a search for a fragment's poses with the learned potential PET-MAD (100 atoms): 1,100 s on 16 vCPUs (Intel Xeon).", "a search for a step's saddles with the learned potential PET-MAD (100 atoms): 748 s on 16 vCPUs (Intel Xeon).", "rev-vdW-DF2 search for a saddle and its ends in our DFT code, with the learned potential PET-MAD choosing the steps (100 atoms): 902 s on 16 vCPUs (Intel Xeon).", "rev-vdW-DF2 relaxation of a slab in our DFT code (90 atoms): 52 s on 16 vCPUs (Intel Xeon).", "rev-vdW-DF2 single point on a slab in our DFT code, with a search for lower electronic states, 3 runs (90 to 100 atoms): 31 to 940 s each on 16 vCPUs (AMD EPYC, Intel Xeon).", "r²SCAN+rVV10 single point on a slab in our DFT code, with a search for lower electronic states, 2 runs (90 to 100 atoms): 119 to 300 s each on 16 vCPUs (AMD EPYC, Intel Xeon).", "optB88-vdW single point on a slab in our DFT code, with a search for lower electronic states, 2 runs (90 to 100 atoms): 33 to 55 s each on 16 vCPUs (AMD EPYC).", "RPBE single point on a slab in our DFT code, with a search for lower electronic states, 2 runs (90 to 100 atoms): 44 to 129 s each on 16 vCPUs (AMD EPYC, Intel Xeon).", "searches for saddles and their ends with a learned potential, and not DFT (100 atoms): 17 s on one shared H100.", "rev-vdW-DF2 force constants of an adsorbate by finite differences in our DFT code, 2 runs (100 atoms): 473 to 494 s each on 16 vCPUs (AMD EPYC)."]}